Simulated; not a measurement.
{"formula": "Th2Pt3CuAl4", "space_group": "P-4m2", "property": "orbital make-up of the electronic states", "method": {"name": "r²SCAN, with Löwdin's projections of the states", "program": "our DFT code", "known_error": "In our tests on 61 crystals, our DFT code and VASP agreed within 0.05 eV on a centre and 1 point on a share nine times in ten, but another choice of orbitals often changes a share by 10 to 60% of itself, and typically moves a centre by 0.1 eV, or by 0.3 for an early metal's d and 0.7 for a metal's p."}, "notes": ["Our DFT code projects the states on free atoms' orbitals, made orthogonal by Löwdin's method, and our own script averages over energy, so counts and shares are approximate.", "A shell's centre is the mean energy of the middle 80% of its filled states, over all its element's atoms, and its marks are the means around their 10% and 90% points. Its count includes its share of the bonds, so a formally empty shell has one too.", "Energies are from the Fermi level, and states are counted down to −12 eV, or −17 for Th 6d and Al 3p. A shell may have gaps between its marks, so its centre is a mean and needn't be a level. Weight in a distant band can pull a mark far out, and the centre too.", "Densities of states are of both spins, and are converged to about 5%, except beside narrow peaks and in dips. Those at the Fermi level are averaged over about 0.1 eV, so beside a steep edge they take in its tail.", "The rest of the states lies in shells that aren't named, such as most elements' outer s, or in no orbital, as between the atoms. Most metals' empty p shells aren't projected on, so their neighbours' counts and shares take in part of that weight.", "The d shell of Th is wide enough to take in part of the neighbours' states, so its weight in the filled states and at the Fermi level can be too high.", "The f shell of Th is empty in the free atom, so its count is mixed in from other states, and its weight in the filled states and at the Fermi level depends much on the projection.", "These states are calculated without spin–orbit coupling, which would split Pt 5d, Th 5f and Th 6d."], "caution": "The crystal's structure or ground state is in some doubt; see the notes after the results.", "structure": {"cell": {"a": 4.277, "c": 10.285}, "sites": [["Th", "2g", 0, 0.5, 0.2452], ["Pt", "1a", 0, 0, 0], ["Pt", "2g", 0, 0.5, 0.6344], ["Cu", "1b", 0.5, 0.5, 0], ["Al", "1c", 0.5, 0.5, 0.5], ["Al", "1d", 0, 0, 0.5], ["Al", "2g", 0, 0.5, 0.8756]], "relaxed_in": "r²SCAN", "starting_structure": "a calculated one from the Alexandria database"}, "values": {"filled_shells": {"Th 6d": {"electrons_per_atom": 2.8, "centre_eV": -2.54, "lower_mark_eV": -6.3, "upper_mark_eV": -0.2}, "Th 5f": {"electrons_per_atom": 0.5, "centre_eV": -1.94, "lower_mark_eV": -4.8, "upper_mark_eV": -0.2}, "Pt 5d": {"electrons_per_atom": 9.0, "centre_eV": -3.97, "lower_mark_eV": -5.3, "upper_mark_eV": -2.4}, "Cu 3d": {"electrons_per_atom": 9.7, "centre_eV": -3.37, "lower_mark_eV": -4.3, "upper_mark_eV": -2.6}, "Al 3p": {"electrons_per_atom": 2.2, "centre_eV": -3.09, "lower_mark_eV": -6.5, "upper_mark_eV": -0.4}}, "states_at_the_fermi_level_per_eV_per_atom": 0.59, "mean_states_per_eV_per_atom_in_ranges_from_the_fermi_level": {"−1.5 to 0 eV": 0.6, "−0.3 to 0 eV": 0.71, "0 to 0.3 eV": 0.57, "0 to 1.5 eV": 0.42}, "shares_at_the_fermi_level_percent": {"Th 6d": 34, "Al 3p": 33, "Pt 5d": 12, "Th 5f": 8, "Cu 3d": 2, "the rest": 11}, "states_at_the_fermi_level_per_eV_per_atom_of_its_element": {"Th 6d": 1.01, "Th 5f": 0.25, "Pt 5d": 0.24, "Cu 3d": 0.12, "Al 3p": 0.49}}, "ground_state": {"method": "r²SCAN", "program": "our DFT code", "energy_above_hull_meV_per_atom": 10, "magnetic_order": "ferromagnetic", "kind_of_order_is_decided_in_this_method": false}, "notes_on_the_results": {"notes": ["Within 1.5 eV of the Fermi level the density of states, per eV and atom and averaged over about 0.1 eV, is highest (0.80) at −0.30 eV. It stays above half of that from −1.38 to +0.72 eV. Within 1.5 eV of the Fermi level it is lowest (0.32) at +0.90 eV.", "The remaining notes are on the crystal's structure and ground state.", "The magnetic order is undecided, since the lowest states are too close to rank with confidence. DFT often gives a metal weak moments that the real one lacks, so this one's may not be real."]}, "run_times": {"this_property": ["Our DFT code, r²SCAN single point with density of states (10 atoms, 256 k-points, 1,575-point k-mesh for the density of states, spin-polarised): 2.2 min on 16 vCPUs (Intel Xeon)."]}}